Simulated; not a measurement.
{"series": "Interstitial Zn at the dislocations of AlSb", "what_changes": "the dislocation", "about": "These values are gathered from the members' own records, and the series may have further members that aren't given here. A pair of members is compared in the methods that have both. The methods disagree on it if two put it in opposite orders, each by more than any stated margin, and it's otherwise too close to tell if one is within that margin. Signs are counted likewise. A percentage is null where the mean size is within the margin. Agreement between methods doesn't show that they're right.", "quantities": [{"quantity": "the binding energy at the best place found, with the Fermi level at mid-gap unless a note says otherwise, in eV (positive for attraction)", "methods_and_checks": ["Plane-wave PAW DFT, on periodic arrays of dislocations 1 to 4 nm apart. r²SCAN relaxed the structures, and the other methods are single points. This kind of calculation missed its small check against measurements. In Si, r²SCAN binds neutral O 44% and neutral B 90% more strongly than measured, and neutral Au 53% more weakly, though measurements average over sites. A weaker check of sites, mostly against images of nitride alloys, passed with 9 of 10: in eight cases in GaN, AlN and diamond (four from one experiment) r²SCAN puts the solute on the observed side of the core, as its size alone would, and in GaN it picks the dislocation that gathers more Al, but not the one that gathers more Mg. Binding energies in other hosts, and the charge levels, are unchecked."], "members": [{"member": "30° Shockley partial (Al core)", "r²SCAN": 0.43, "HSE06": 0.54, "dielectric-dependent r²SCAN hybrid": 0.48}, {"member": "30° Shockley partial (Sb core)", "r²SCAN": 1.41, "HSE06": 1.44, "dielectric-dependent r²SCAN hybrid": 1.54}, {"member": "90° Shockley partial (Al core; double period)", "note": "Its charge is +2 at the core and 0 in the perfect crystal. Its record lists doubts."}, {"member": "90° Shockley partial (Sb core; double period)", "note": "Its charge is −2 at the core and 0 in the perfect crystal. Its Fermi level is 40% of the way up the gap. Its record lists doubts."}]}]}